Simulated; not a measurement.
{"formula": "PbZrO3", "space_group": "Pm-3m", "property": "quasiparticle band gap", "method": {"name": "G₀W₀ from r²SCAN, without phonons or spin–orbit coupling, but for the values that name the coupling", "program": "dft", "known_error": "In our tests on 47 oxides of early transition metals, G₀W₀ from r²SCAN was nearly always too wide: by 0.3 eV on average against ten band gaps, and by 1.2 against 37 edges of absorption. With Ti, V or Cr that is probably partly because our basis is incomplete."}, "notes": ["For the gap with spin–orbit coupling, each band edge is moved as the coupling moves it in r²SCAN.", "The DFT code gives the quasiparticle levels, and our own scripts extrapolate them in plane waves and k-points and interpolate them onto a denser mesh of k-points.", "Coordinates of k are in the reciprocal axes of the conventional cell."], "caution": "The crystal's structure or ground state is in some doubt; see the notes after the results.", "structure": {"cell": {"a": 4.16}, "sites": [["Pb", "1a", 0, 0, 0], ["Zr", "1b", 0.5, 0.5, 0.5], ["O", "3c", 0, 0.5, 0.5]], "relaxed_in": "r²SCAN", "starting_structure": "a calculated one from the Materials Project"}, "values": {"band_gap_eV": 3.6, "gap_type": "indirect, but nearly direct", "valence_top_at": "M", "conduction_bottom_at": "X", "least_direct_gap_eV": 3.64, "least_direct_gap_at": "X", "numerical_error_eV": 0.08, "quasiparticle_weight_at_valence_top": 0.74, "quasiparticle_weight_at_conduction_bottom": 0.83, "gap_between_the_same_states_in_r²SCAN_eV": 2.85, "gap_between_the_same_states_with_bare_exchange_eV": 11.0, "band_gap_with_spin_orbit_eV": 3.23, "least_direct_gap_with_spin_orbit_eV": 3.24}, "ground_state": {"method": "r²SCAN", "program": "dft", "energy_above_hull_meV_per_atom": 92, "band_gap_eV": 2.85, "band_gap_with_spin_orbit_eV": 2.48, "magnetic_order": "none"}, "notes_on_the_results": {"notes": ["Other k-points, in another valley or along a flat band, lie so near an edge in energy that whether the gap is direct is too close to tell. Taken at face value, the valence band is about as high at a point near k = (0.5, 0.5, 0.21) as at M.", "On 128 k-points, with the screening and the empty bands cut off at 100 eV, G₀W₀'s gap is an unconverged 3.08 eV. Extrapolating the mesh, from 32 and 128 points, changes that by +0.02 eV. Extrapolating the basis, by runs with harder PAW files and cutoffs of up to 400 eV on a coarser mesh, and by a remainder that is fitted to higher cutoffs in small cells, changes it by +0.51 eV. The numerical error is about ±0.08 eV, mostly from the basis.", "The remaining notes are on the crystal's structure and ground state.", "Another structure of this formula, a measured one (COD 2003071) in space group Pbam, lies 58 meV per atom below the crystal."]}, "run_times": {"this_property": ["G₀W₀@r²SCAN quasiparticle energies with their ground state, 6 runs (5 atoms): from 11 s (2×2×2 k-mesh, 185 bands, 100 eV screening cutoff) to 71 s (2×2×2 k-mesh, 1,333 bands, 400 eV screening cutoff) on 4 vCPUs (Intel Xeon), summing to 2.8 min.", "r²SCAN single point with band energies (5 atoms, 128 k-points, bands at 10 k-points): 4 s on 4 vCPUs (Intel Xeon 6975P-C).", "r²SCAN+SOC single point with band energies (5 atoms, 128 k-points, with a search for the band edges over many further k-points): 7 s on 4 vCPUs (Intel Xeon 6975P-C).", "Together these used 12 vCPU-minutes."]}}